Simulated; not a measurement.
{"formula": "NiRh4", "space_group": "I4/m", "property": "magnetic ground state among collinear orders", "method": {"name": "r²SCAN", "program": "dft", "known_error": "On metals of V to Ni other than oxides and halides in our tests, it told rightly whether a magnet has a net moment or is an antiferromagnet in 82 of 96, made strong magnets' net moments 14% too large on average, and gave moments to 13 of 22 that have no magnetic order. Its competing phases and elements may have used any of our builds. Put on one zero, their energies agreed within 0.13 meV per atom in nine of ten, but about one magnetic run in fifty ended in another state."}, "notes": ["The moments are spins alone, and a site's is that within a sphere whose radius is about 0.4 of its atom's shortest bond.", "Moments that are too large can reverse the polarisation's sign, as they do in iron.", "In our tests r²SCAN made most magnetic metals' net moments too large, a few by over half. A weak moment can be several times too large, and even a large one may not be real."], "caution": "Some of these results are doubtful; see the notes after them.", "structure": {"cell": {"a": 5.938, "c": 3.744}, "sites": [["Ni", "2a", 0, 0, 0], ["Rh", "8h", 0.2023, 0.3984, 0]], "relaxed_in": "r²SCAN", "starting_structure": "a calculated one from the Alexandria database"}, "values": {"magnetic_order": "ferromagnetic", "kind_of_order_is_decided_in_this_method": true, "net_moment_μB_per_formula_unit": 1.75, "magnetisation_T": 0.31, "site_moments_μB": {"Ni": 0.88, "Rh": 0.24}, "spin_polarisation_at_fermi_level_percent": -2, "list_of_orders": [{"order": "parallel spins", "energy_meV_per_magnetic_atom": 0}, {"order": "spins opposed in 1/3 of the Rh–Rh pairs at 2.69 Å, none of the Ni–Ni pairs at 3.74 Å and half at 5.94 Å (0.3 μB on only 3/4 of the Rh)", "energy_meV_per_magnetic_atom": 7.1}, {"order": "spins opposed in all of the Rh–Rh pairs at 2.69 Å, none of the Ni–Ni pairs at 3.74 Å and all at 5.94 Å (0.2 μB on only half of the Rh)", "energy_meV_per_magnetic_atom": 22}]}, "ground_state": {"method": "r²SCAN", "program": "dft", "energy_above_hull_meV_per_atom": 26}, "notes_on_the_results": {"notes": ["By their coarse meshes of k-points, the list's energies can be several meV off.", "The polarisation is averaged over about 0.1 eV, and is negative since it favours the minority spin.", "This is the lowest state found from eight collinear starts. The list's distances and energies, per Ni, are from rougher runs with fewer k-points, on the structure relaxed from parallel spins. With the two compared states relaxed and with the full k-points, the best other state lies 5.2 meV per Ni higher. The best other state turns over less often than the simplest orders do, as with two layers up and two down, or unevenly, as with one spin in four. Against parallel spins, the lowest of the simplest lies at +21 meV per Ni with the full k-points. The list leaves out further states, from +34 up."]}}